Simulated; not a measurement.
{"formula": "C4H6O2N2", "space_group": "P2_1/c", "property": "band gap", "method": {"name": "HSE06, without phonons or spin–orbit coupling, but for the values that name the coupling", "program": "dft", "known_error": "In our tests on crystals of molecules or rare-gas atoms, HSE06's gap was 2 to 4.6 eV narrower than our G₀W₀'s and 3.8 narrower than one measured band gap, though 0.3 above one edge of absorption."}, "notes": ["Coordinates of k are in the reciprocal axes of the conventional cell."], "structure": {"cell": {"a": 3.806, "b": 11.475, "c": 5.07, "beta": 94.91}, "sites": [["C", "4e", 0.0209, 0.1243, 0.4433], ["C", "4e", 0.2188, 0.0709, 0.6818], ["H", "4e", 0.1522, 0.6913, 0.9846], ["H", "4e", 0.2111, 0.17, 0.3305], ["H", "4e", 0.3266, 0.576, 0.3905], ["O", "4e", 0.409, 0.1347, 0.8327], ["N", "4e", 0.1849, 0.5428, 0.2245]], "relaxed_in": "r²SCAN+rVV10", "starting_structure": "a measured one from the Crystallography Open Database"}, "values": {"band_gap_eV": 5.85, "gap_type": "indirect", "valence_top_at": "zone-boundary point k = (0.5, 0, 0)", "conduction_bottom_at": "Γ", "least_direct_gap_eV": 6.19, "least_direct_gap_at": "Γ", "band_gap_with_spin_orbit_eV": 5.85}, "ground_state": {"method": "r²SCAN+rVV10", "program": "dft", "energy_above_hull_meV_per_atom": 145, "band_gap_eV": 4.65, "magnetic_order": "none"}, "notes_on_the_results": {"notes": ["Spin–orbit coupling doesn't change the gap in r²SCAN on this structure, and so is taken not to change HSE06's."]}, "run_times": {"this_property": ["HSE06 single point with band energies (28 atoms, 24 k-points, bands at 5 k-points): 23 s on 16 vCPUs (Intel Xeon).", "r²SCAN single point (28 atoms, 48 k-points): 13 s on 4 vCPUs (Intel Xeon).", "r²SCAN single point (28 atoms, 198 k-points): 15 s on 16 vCPUs (Intel Xeon).", "r²SCAN single point with band energies (28 atoms, 48 k-points, bands at 109 k-points): 15 s on 16 vCPUs (Intel Xeon).", "r²SCAN single point with band energies (28 atoms, 48 k-points, bands at 10 k-points): 16 s on 4 vCPUs (Intel Xeon).", "r²SCAN+SOC single point with band energies (28 atoms, 48 k-points, with a search for the band edges over many further k-points): 6 s on 16 vCPUs (AMD EPYC).", "Together these used 18 vCPU-minutes.", "Of these, the runs added for a study of the band edges with spin–orbit coupling (methods run: r²SCAN, r²SCAN+SOC) used 12 vCPU-minutes.", "A calculation may also rest on runs that weren't added for it."]}}